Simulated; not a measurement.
{"formula": "CdAlSbS", "space_group": "R3m", "property": "surface energy and band edges", "of": {"face": "(1 1 -2 0)", "termination": "CdAlSbS, with CdAlSbS at 2.13 Å beneath it as cut"}, "method": {"name": "r²SCAN+rVV10 on a slab, with HSE06 for the band edges that are marked so", "program": "dft", "known_error": "In our tests on ten faces, ionisation energies were on average 0.4 eV off in HSE06 and 0.8 in r²SCAN, and up to 1.1 and 1.7 too low (MgO), and seven faces' affinities 0.3 and 0.4 eV off on average, and up to 0.9 and 1.2; the surface energy is untested."}, "notes": ["The cut breaks 4.0 Al–Sb (2.62 Å) and 4.0 Cd–S (2.62 Å) bonds per nm², for the two new faces together.", "The slab is bare and stoichiometric. A learned potential (PET-OMat) chose its cut and starting positions, from which r²SCAN+rVV10 relaxed it, with its middle held. A reconstruction may have been missed.", "The remaining notes are on the crystal's structure and ground state.", "Without spin–orbit coupling, a narrow gap in r²SCAN+rVV10 of a compound of Sb, Te, Hg or Tl can be too wide as well as too narrow.", "With spin–orbit coupling a gap in r²SCAN+rVV10 is usually too narrow, so it needn't be nearer the real one than the gap without."], "structure": {"cell": {"a": 4.267, "c": 20.548}, "sites": [["Cd", "3a", 0, 0, 0], ["Al", "3a", 0, 0, 0.4883], ["Sb", "3a", 0, 0, 0.8657], ["S", "3a", 0, 0, 0.3769]], "relaxed_in": "r²SCAN+rVV10", "starting_structure": "a calculated one, made by putting other elements into a structure from the Materials Project or the Crystallography Open Database and relaxing it with the learned potential PET-OMat", "slab": {"atoms": 40, "thickness_A": 21.3, "surface_cell": {"a": 7.28, "b": 7.39, "gamma": 109.8}}}, "values": {"surface_energy_J_per_m2": 0.58, "ionisation_energy_eV": 5.1, "electron_affinity_eV": 4.46, "ionisation_energy_hse06_eV": 5.28, "electron_affinity_hse06_eV": 4.23, "gap_at_face_eV": 0.64, "tensile_surface_stress_averaged_over_directions_N_per_m": 0.3, "outer_atoms_move_out_from_slab_middle_A": {"Cd": -0.61, "S": -0.13, "Al": -0.48, "Sb": 0.43}}, "ground_state": {"method": "r²SCAN+rVV10", "program": "dft", "energy_above_hull_meV_per_atom": 36, "magnetic_order": "none"}, "notes_on_the_results": {"notes": ["The values leave out spin–orbit coupling, which takes the crystal's gap from 0.64 to 0.44 eV, and can move both band edges."]}, "run_times": {"this_property": ["The learned potential PET-OMat, first guess at the structure, which DFT may not use (4 atoms): 10 s on 4 vCPUs (Intel Xeon).", "The learned potential PET-OMat, screening and relaxations of candidate slabs, 4 runs (at most 128 atoms): from 37 s (1 face) to 2.2 min (12 faces) on 16 vCPUs, summing to 4.6 min.", "r²SCAN+rVV10 relaxation in a fixed cell (28 atoms, 12 k-points, cell with vacuum, 5 steps): 43 s on 16 vCPUs (AMD EPYC).", "r²SCAN+rVV10 single point (28 atoms, 16 k-points, cell with vacuum): 20 s on 16 vCPUs (AMD EPYC).", "r²SCAN+rVV10 single point, 3 runs (4 atoms): from 7 s (256 k-points) to 66 s (1,872 k-points) on 4 vCPUs, summing to 82 s.", "r²SCAN+rVV10 relaxation in a fixed cell, 6 runs (cell with vacuum): from 24 s (16 atoms, 36 k-points, 7 steps) to 5.0 min (80 atoms, 18 k-points, 6 steps) on 16 vCPUs (AMD EPYC), summing to 11 min.", "r²SCAN+rVV10 single point, 18 runs: from 12 s (16 atoms, 28 k-points, cell with vacuum) to 3.6 min (80 atoms, 39 k-points, cell with vacuum) on 16 vCPUs (AMD EPYC), summing to 20 min.", "r²SCAN+rVV10 single point, 4 runs: from 15 s (4 atoms, 280 k-points) to 67 s (4 atoms, 1,872 k-points) on 4 vCPUs (AMD EPYC), summing to 1.9 min.", "r²SCAN+rVV10 single point with band energies, 3 runs (cell with vacuum): from 50 s (24 atoms, 28 k-points, bands at 32 k-points) to 5.5 min (80 atoms, 39 k-points, bands at 15 k-points) on 16 vCPUs (AMD EPYC), summing to 7.3 min.", "r²SCAN+rVV10 single point with band energies (4 atoms, 196 k-points, bands at 1 k-point): 7 s on 4 vCPUs (AMD EPYC).", "HSE06 single point with band energies (4 atoms, 196 k-points, bands at 1 k-point): 28 s on 16 vCPUs (AMD EPYC).", "HSE06 single point, 3 runs (cell with vacuum): from 49 s (16 atoms, 16 k-points) to 4.3 min (56 atoms, 5 k-points) on 16 vCPUs (AMD EPYC), summing to 6.7 min.", "Together these used 14 vCPU-hours.", "These runs were for 5 cuts of its faces together."]}}